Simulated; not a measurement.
{"material": "amorphous SiO₂/largely crystalline HfO₂ with an oxide layer of 50% Gd and 50% Sm", "family": "dipole layers between amorphous silica and largely crystalline hafnia", "design": {"dopant": "Sm", "codopant": "Gd", "share": 50}, "added_cations_1e14_per_cm2": {"Gd": 3.63, "Sm": 3.63}, "method": "Learned potentials made this structure. NEP89 quenched the two films, and PET-MAD relaxed them, and then, with every mass set to 25 u, melted the middle of the stack at 5000 K, held it at 3200 K for 4.5 ps, cooled it to 1400 K in 9 ps and then to 100 K, and relaxed it. r²SCAN in VASP at 420 eV (PAW, Γ point, dipole correction) then relaxed it for up to 12 steps, towards 0.12 eV/Å. Atoms tagged 0 stayed where the potentials put them, and those tagged 2 moved as one body. A threshold shift is the vacuum step of a blank, which is the same stack with a layer of HfO₂, less this stack's. The learned potential is poor for open 4f shells, so it melted Y in place of Gd, and only the DFT relaxation tells the two apart. There Gd is trivalent, with its 4f electrons held in the core, so their levels are left out of the gap. The learned potential is poor for open 4f shells, so it melted Y in place of Sm, and only the DFT relaxation tells the two apart. There Sm is trivalent, with its 4f electrons held in the core, so their levels are left out of the gap. Our DFT code has no PAW file of Eu, Gd or Yb with 4f in the core, so VASP calculated these cells. The undoped ones are our DFT code's.", "check_against_measurements": "This method missed its check: for six elements, differences between mean shifts were 0.32 V off, where 0.25 was allowed and predicting no change gives 0.44. That supports a large change's direction, and not its size. The other quantities are unchecked. Measured with Gd alone, in other stacks: about −0.35 V from a cap of unknown dose, though +0.11 V without the gate's silicon overlayer (Caraveo-Frescas et al., Applied Physics Letters, 2012). No measured shift was compared for Sm.", "limits": "There is no silicon channel, gate metal or fixed charge, and the layer was put at the interface by hand. The potentials have no explicit long-range electrostatics. PET-MAD's energies favour large dipoles more than r²SCAN's do, so it probably exaggerates differences between layers. The slab's free faces can set its gap. The melt's height is fixed by an assumed volume for each oxide, which the added thickness mostly repeats.", "note": "This is one small glass. Its step scatters from glass to glass by 0.6 to 1.2 V, depending on the layer, so only the mean of many is a prediction. A state's shares are of its weight inside VASP's PAW spheres, and another division would give other shares.", "caution": "Some of these results are doubtful; see the notes after them.", "zero_of_the_shifts": "The blank only adds HfO₂ to HfO₂, which should shift nothing, yet its vacuum step lies 0.26 ± 0.05 V from that of the stack with no layer, for an unknown cause. So the zero of these shifts is unsure by about that much, and those from the blank were mostly more negative than the measured ones.", "threshold_shift_of_all_cells_V": {"mean": -0.564, "standard_error": 0.083, "cells": 127, "mean_from_the_stack_with_no_layer": -0.296}, "r2SCAN": {"vacuum_step_hafnia_less_silica_eV": -0.525, "slab_gap_eV": 3.803, "highest_filled_state_shares": {"Si": 0.0, "O": 0.9, "Hf": 0.08, "Gd": 0.01, "Sm": 0.0}, "lowest_empty_state_shares": {"Si": 0.23, "O": 0.48, "Hf": 0.03, "Gd": 0.11, "Sm": 0.15}, "threshold_shift_V": -1.392, "largest_force_left_eV_per_angstrom": 1.366, "dopants": {"Gd": {"effective_coordination_number": 5.61, "oxygen_bond_angstrom": 2.316, "share_of_its_oxygens_on_Si": 0.19, "share_of_its_oxygens_on_Hf": 0.76}, "Sm": {"effective_coordination_number": 4.93, "oxygen_bond_angstrom": 2.317, "share_of_its_oxygens_on_Si": 0.47, "share_of_its_oxygens_on_Hf": 0.58}}, "Si_O_Si_bridges": 43, "oxygens_on_one_Si": 9, "O_O_bonds": 0}, "structure_from_the_learned_potentials": {"cell_angstrom": [10.5, 10.5, 29.0], "elements": "Si Si O O Si O Si O O O O O Si O O O Si O O O O Si O O Si O O O O O Si O O O O O O Si O O Si O O O Si O O O O O O Si O Si O O O Si O Si Si O Si Si Si Si Si O Si O Si O O O O Hf O Hf O O Hf O O Hf Hf Hf O Hf Hf O Hf O O O O O O O O Hf Hf O O O Hf Hf O Hf O O O O O Hf O O Hf Hf O O O Hf O O O O O Hf O O O Hf Hf O O O O Hf Hf Hf O O O O Gd O O O Sm O Sm Gd O O O O Sm O O Gd Sm O Gd O", "tags": "11101100101010010100111100111001100011101110011100100000011110100000011022212222111112112111122221212221221222112112221111211121112221221121212111111111111111111111", "positions_angstrom": [[8.641, 8.706, 10.97], [8.83, 5.452, 12.566], [9.223, 7.615, 9.922], [8.092, 8.083, 7.588], [0.275, 2.949, 8.922], [9.323, 8.727, 12.41], [3.524, 4.917, 7.613], [3.116, 3.634, 6.669], [8.685, 4.032, 13.305], [4.098, 6.416, 5.122], [1.147, 3.557, 12.342], [0.769, 2.7, 5.692], [9.44, 8.037, 13.87], [2.774, 8.664, 6.092], [2.64, 6.227, 7.254], [7.62, 1.825, 9.64], [5.498, 5.743, 5.754], [0.625, 4.292, 9.801], [1.29, 6.825, 5.166], [4.812, 10.078, 5.686], [5.488, 9.656, 9.742], [1.0, 4.834, 11.357], [10.245, 5.716, 11.854], [3.207, 0.296, 10.57], [6.309, 0.128, 5.88], [5.06, 5.32, 7.26], [7.061, 8.587, 11.319], [2.216, 5.96, 11.412], [3.557, 4.711, 9.213], [6.863, 2.955, 7.323], [2.055, 2.389, 6.649], [5.108, 1.639, 9.062], [3.342, 7.343, 13.463], [10.346, 6.828, 7.507], [1.585, 2.335, 8.207], [8.13, 5.674, 8.601], [0.707, 0.382, 12.168], [7.497, 1.918, 11.22], [4.013, 3.103, 11.166], [6.619, 6.899, 5.698], [10.039, 0.734, 11.127], [0.002, 1.805, 10.03], [4.24, 7.943, 11.218], [3.594, 10.123, 8.121], [2.75, 7.057, 5.861], [7.733, 5.601, 11.349], [6.104, 4.316, 9.844], [6.105, 6.941, 9.653], [6.418, 1.572, 5.12], [9.166, 7.465, 5.266], [6.322, 2.256, 12.133], [3.431, 10.082, 6.514], [10.021, 4.987, 5.755], [7.791, 7.989, 5.98], [2.642, 0.963, 6.15], [6.151, 4.342, 5.146], [6.517, 0.387, 7.465], [3.6, 6.625, 12.034], [0.563, 8.127, 14.097], [4.298, 0.232, 9.425], [4.57, 4.371, 10.456], [9.66, 3.036, 7.676], [7.057, 5.63, 9.856], [9.029, 7.041, 8.427], [10.364, 6.546, 5.896], [6.956, 3.012, 5.69], [6.589, 1.735, 8.35], [8.534, 3.008, 5.293], [9.867, 3.431, 6.101], [6.603, 4.529, 15.848], [5.677, 8.26, 10.49], [7.341, 9.453, 5.427], [5.898, 7.34, 23.873], [8.29, 9.089, 21.866], [3.09, 0.339, 23.821], [5.13, 3.955, 17.077], [5.569, 2.09, 22.062], [9.707, 0.336, 22.351], [5.897, 0.34, 23.874], [3.04, 9.091, 21.864], [0.388, 9.148, 16.007], [1.483, 7.694, 16.859], [6.804, 5.139, 18.523], [3.081, 1.936, 19.559], [1.88, 3.646, 16.887], [7.041, 9.089, 23.451], [1.903, 2.256, 15.32], [0.098, 0.897, 18.412], [4.456, 7.34, 22.347], [3.442, 0.643, 13.384], [3.165, 9.094, 19.727], [9.507, 0.374, 20.179], [1.607, 5.224, 18.429], [5.569, 5.589, 22.061], [3.04, 2.091, 21.864], [0.648, 0.336, 23.877], [3.04, 5.593, 21.865], [3.859, 3.764, 20.208], [8.338, 3.84, 23.825], [0.477, 6.983, 18.438], [1.793, 5.587, 23.452], [5.897, 3.841, 23.875], [0.318, 9.088, 22.064], [9.658, 7.294, 20.201], [7.042, 5.589, 23.452], [1.793, 2.087, 23.452], [10.496, 3.943, 16.054], [7.042, 2.088, 23.452], [0.648, 3.838, 23.88], [3.088, 3.839, 23.82], [4.392, 7.257, 20.263], [8.152, 2.148, 15.294], [8.29, 2.091, 21.867], [8.288, 5.693, 19.737], [4.105, 8.526, 18.11], [3.09, 7.34, 23.823], [9.705, 7.337, 22.352], [4.456, 3.84, 22.347], [4.265, 0.36, 20.204], [8.977, 3.872, 20.206], [6.435, 2.528, 17.914], [3.08, 5.655, 19.755], [0.318, 5.587, 22.065], [9.385, 5.806, 18.037], [1.909, 0.066, 19.159], [1.883, 7.459, 19.798], [0.317, 2.088, 22.067], [3.565, 1.045, 15.299], [9.076, 2.13, 18.06], [7.338, 10.371, 18.634], [0.649, 7.337, 23.876], [1.794, 9.086, 23.451], [9.705, 3.837, 22.353], [10.002, 8.993, 18.11], [8.339, 7.34, 23.826], [8.339, 0.338, 23.824], [7.198, 7.587, 19.54], [5.646, 7.064, 18.365], [4.457, 0.341, 22.349], [8.534, 9.1, 19.591], [5.568, 9.09, 22.061], [3.632, 2.415, 17.679], [8.29, 5.592, 21.867], [4.875, 10.158, 15.985], [7.72, 1.988, 19.693], [3.419, 4.518, 16.095], [2.269, 9.733, 15.216], [5.204, 2.256, 15.421], [6.683, 3.263, 14.133], [1.287, 2.505, 18.684], [2.214, 9.276, 13.059], [8.438, 3.989, 17.008], [0.149, 0.566, 16.448], [5.752, 7.326, 16.48], [8.995, 8.879, 15.174], [4.704, 5.478, 11.704], [6.727, 0.772, 16.634], [9.192, 10.1, 10.339], [8.844, 1.519, 11.982], [3.853, 8.128, 15.977], [2.554, 1.878, 11.847], [4.334, 5.535, 18.234], [10.257, 2.554, 14.504], [8.686, 6.604, 13.715]]}, "structure_after_r2SCAN": {"cell_angstrom": [10.5, 10.5, 29.0], "elements": "Si Si O O Si O Si O O O O O Si O O O Si O O O O Si O O Si O O O O O Si O O O O O O Si O O Si O O O Si O O O O O O Si O Si O O O Si O Si Si O Si Si Si Si Si O Si O Si O O O O Hf O Hf O O Hf O O Hf Hf Hf O Hf Hf O Hf O O O O O O O O Hf Hf O O O Hf Hf O Hf O O O O O Hf O O Hf Hf O O O Hf O O O O O Hf O O O Hf Hf O O O O Hf Hf Hf O O O O Gd O O O Sm O Sm Gd O O O O Sm O O Gd Sm O Gd O", "tags": "11101100101010010100111100111001100011101110011100100000011110100000011022212222111112112111122221212221221222112112221111211121112221221121212111111111111111111111", "positions_angstrom": [[8.397, 8.588, 11.058], [8.629, 5.281, 12.524], [9.179, 7.738, 9.904], [8.092, 8.083, 7.588], [0.226, 2.803, 8.903], [9.174, 8.609, 12.447], [3.524, 4.917, 7.613], [3.116, 3.634, 6.669], [8.448, 3.855, 13.212], [4.098, 6.416, 5.122], [1.082, 3.318, 12.304], [0.769, 2.7, 5.692], [9.179, 7.821, 13.879], [2.774, 8.664, 6.092], [2.64, 6.227, 7.254], [7.654, 1.725, 9.557], [5.498, 5.743, 5.754], [0.44, 4.097, 9.859], [1.29, 6.825, 5.166], [4.812, 10.078, 5.686], [5.354, 9.587, 9.798], [0.86, 4.625, 11.377], [10.131, 5.507, 11.937], [3.123, 0.485, 10.522], [6.309, 0.128, 5.88], [5.06, 5.32, 7.26], [6.843, 8.35, 11.373], [2.11, 5.708, 11.334], [3.567, 4.467, 9.195], [6.863, 2.955, 7.323], [2.055, 2.389, 6.649], [5.096, 1.642, 9.043], [3.305, 6.889, 13.384], [10.346, 6.828, 7.507], [1.585, 2.335, 8.207], [8.13, 5.674, 8.601], [0.699, 0.187, 12.082], [7.637, 1.148, 11.049], [4.411, 2.933, 11.444], [6.619, 6.899, 5.698], [10.074, 0.677, 11.089], [-0.05, 1.446, 9.747], [4.003, 7.769, 11.108], [3.594, 10.123, 8.121], [2.75, 7.057, 5.861], [7.662, 5.583, 11.242], [6.124, 4.2, 9.711], [5.988, 6.874, 9.551], [6.418, 1.572, 5.12], [9.166, 7.465, 5.266], [6.425, 0.929, 11.969], [3.431, 10.082, 6.514], [10.021, 4.987, 5.755], [7.791, 7.989, 5.98], [2.642, 0.963, 6.15], [6.151, 4.342, 5.146], [6.517, 0.387, 7.465], [3.52, 6.354, 11.891], [0.286, 7.663, 14.1], [4.255, 0.267, 9.443], [4.64, 4.123, 10.41], [9.66, 3.036, 7.676], [6.975, 5.576, 9.772], [9.029, 7.041, 8.427], [10.364, 6.546, 5.896], [6.956, 3.012, 5.69], [6.589, 1.735, 8.35], [8.534, 3.008, 5.293], [9.867, 3.431, 6.101], [6.417, 3.706, 15.616], [5.483, 8.137, 10.454], [7.341, 9.453, 5.427], [5.756, 6.352, 23.576], [8.149, 8.101, 21.568], [2.949, -0.648, 23.523], [5.005, 2.997, 16.753], [5.428, 1.102, 21.764], [9.566, -0.652, 22.054], [5.756, -0.647, 23.576], [2.899, 8.103, 21.566], [0.373, 8.45, 16.023], [1.391, 6.856, 16.644], [6.688, 4.177, 18.296], [3.006, 0.965, 19.321], [1.705, 2.697, 16.628], [6.9, 8.101, 23.153], [1.807, 1.53, 14.749], [0.024, 0.167, 18.411], [4.314, 6.352, 22.049], [3.487, -0.159, 13.336], [3.023, 8.133, 19.469], [9.337, -0.594, 19.944], [1.519, 4.292, 18.106], [5.428, 4.601, 21.764], [2.898, 1.103, 21.566], [0.507, -0.651, 23.579], [2.898, 4.605, 21.567], [3.786, 2.783, 19.886], [8.197, 2.853, 23.528], [0.37, 6.028, 18.153], [1.652, 4.599, 23.154], [5.756, 2.853, 23.577], [0.177, 8.101, 21.766], [9.561, 6.317, 19.92], [6.901, 4.601, 23.154], [1.652, 1.1, 23.154], [10.408, 3.154, 15.853], [6.901, 1.101, 23.154], [0.506, 2.85, 23.582], [2.947, 2.852, 23.522], [4.26, 6.289, 19.981], [8.111, 1.498, 14.864], [8.148, 1.103, 21.569], [8.184, 4.726, 19.459], [4.029, 7.634, 17.878], [2.948, 6.352, 23.525], [9.564, 6.35, 22.054], [4.315, 2.853, 22.05], [4.178, -0.616, 19.924], [8.844, 2.875, 19.885], [6.255, 1.565, 17.549], [2.977, 4.693, 19.449], [0.176, 4.6, 21.767], [9.272, 4.87, 17.77], [1.744, -0.824, 19.138], [1.782, 6.486, 19.492], [0.176, 1.1, 21.769], [3.478, 0.241, 15.318], [8.865, 1.083, 17.73], [7.228, 9.371, 18.369], [0.508, 6.35, 23.579], [1.653, 8.099, 23.153], [9.564, 2.85, 22.055], [9.873, 8.024, 17.866], [8.198, 6.352, 23.528], [8.198, -0.65, 23.526], [7.105, 6.61, 19.289], [5.539, 6.129, 18.126], [4.316, -0.647, 22.051], [8.419, 8.128, 19.323], [5.427, 8.103, 21.763], [3.35, 1.282, 17.276], [8.148, 4.604, 21.569], [4.903, 9.377, 15.71], [7.454, 1.003, 19.404], [3.226, 3.584, 15.894], [2.228, 9.001, 15.183], [4.981, 1.566, 15.073], [6.49, 2.562, 13.735], [1.214, 1.714, 18.648], [2.015, 8.805, 12.934], [8.297, 3.058, 16.731], [0.482, -0.17, 16.568], [5.747, 6.469, 16.274], [8.787, 8.686, 15.186], [4.709, 5.362, 11.514], [6.936, -0.245, 16.243], [8.68, 10.195, 10.63], [9.024, 1.682, 11.884], [3.883, 7.373, 15.688], [2.816, 1.711, 12.327], [4.24, 4.6, 17.949], [10.16, 2.177, 13.983], [8.364, 6.455, 13.627]]}, "notes_on_the_results": {"known_limit": "Where our DFT code holds a lanthanide's 4f shell in the core, it uses pslibrary's PAW files with an added f projector. That projector was set by agreement with VASP, so a repeat in VASP isn't wholly independent. "}, "run_times": ["melt and quench of 2 cells with the learned potential PET-MAD, 64 runs (164 atoms): 3,923 to 6,856 s each on 4 vCPUs (AMD EPYC).", "r²SCAN relaxation in VASP, 127 runs (164 atoms): 1,276 to 7,498 s each on 16 vCPUs (AMD EPYC, Intel Xeon).", "HSE06 single point in VASP, 4 runs (164 atoms): 1,474 to 2,266 s each on 16 vCPUs (AMD EPYC)."]}